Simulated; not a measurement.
{"formula": "TaRh3", "space_group": "Pm-3m", "property": "surface energy and work function", "of": {"face": "(1 1 0)", "termination": "half a plane of Rh, with TaRh at 1.37 Å beneath it as cut"}, "method": {"name": "r²SCAN on a slab", "program": "dft", "known_error": "In our r²SCAN tests, work functions were 0.2 eV too low on average and up to 0.7 (37 faces of 16 crystals), and five elements' mean surface energies within 21% of measurement; compounds' are untested."}, "notes": ["The surface stress is rough: in our test on one face of a metal, it went from 0.8 to 1.9 N/m with the mesh and the thickness.", "The cut leaves half of one plane on each side, and a face that ends in a whole plane can have very different values.", "The cut breaks 28.4 Rh–Rh (2.73 Å) and 28.4 Ta–Rh (2.73 Å) bonds per nm², for the two new faces together.", "The slab is bare and stoichiometric. A learned potential (PET-OMat) chose its cut and starting positions, from which r²SCAN relaxed it. A reconstruction may have been missed, and no other thickness was tried.", "The values leave out spin–orbit coupling."], "structure": {"cell": {"a": 3.864}, "sites": [["Ta", "1a", 0, 0, 0], ["Rh", "3c", 0, 0.5, 0.5]], "relaxed_in": "r²SCAN", "starting_structure": "a measured one from the Crystallography Open Database", "slab": {"atoms": 48, "thickness_A": 16.4, "surface_cell": {"a": 5.46, "b": 7.73, "gamma": 90.0}}}, "values": {"surface_energy_J_per_m2": 2.88, "work_function_eV": 4.26, "tensile_surface_stress_averaged_over_directions_N_per_m": 1.5, "outer_atoms_move_out_from_slab_middle_A": {"Rh": -0.14}}, "ground_state": {"method": "r²SCAN", "program": "dft", "energy_above_hull_meV_per_atom": 0, "magnetic_order": "none"}, "notes_on_the_results": {"notes": ["Another cut of this face gives 2.84 J/m², as the mean of its two sides."]}, "run_times": {"this_property": ["The learned potential PET-OMat, first guess at the structure, which DFT may not use (4 atoms): 10 s on 4 vCPUs (AMD EPYC).", "The learned potential PET-OMat, screening and relaxations of candidate slabs, 3 runs (at most 112 atoms): from 22 s (1 face) to 73 s (8 faces) on 16 vCPUs (AMD EPYC), summing to 2.0 min.", "r²SCAN relaxation in a fixed cell, 5 runs (cell with vacuum): from 49 s (28 atoms, 49 k-points, 4 steps) to 3.0 min (48 atoms, 35 k-points, 4 steps) on 16 vCPUs, summing to 11 min.", "r²SCAN single point, 4 runs (cell with vacuum): from 18 s (28 atoms, 100 k-points) to 1.8 min (48 atoms, 70 k-points) on 16 vCPUs (AMD EPYC), summing to 4.1 min.", "r²SCAN single point, 6 runs: from 7 s (4 atoms, 3,000 k-points) to 45 s (8 atoms, 1,680 k-points) on 4 vCPUs (AMD EPYC), summing to 2.2 min.", "Together these used 4.7 vCPU-hours.", "These runs were for 5 cuts of its faces together."]}}